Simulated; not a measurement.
{"property": "XPS core-level shifts at a defect", "host": "wurtzite AlN", "formula": "AlN", "space_group": "P6_3mc", "defect": "C on a site of N next to Sc on a site of Al", "symbol": "C_N–Sc_Al(+3)", "charge": 3, "series": ["Core-level shifts of Sc in wurtzite AlN", "Core-level shifts of the host's atoms around a guest on a site of N next to Sc on a site of Al in wurtzite AlN"], "method": "Every value is calculated by DFT, and not measured, in the plane-wave PAW program VASP 6.6.1. The cell has 160 sites, on a lattice from r²SCAN in our DFT code, with one mean-value k-point, a cutoff of 410 eV and the PAW files Al_GW, C, N and Sc_sv. The start is the lowest state of this charge in an earlier search of many sites, shapes and spins, in r²SCAN and HSE06. Its relaxation is in the meta-GGA r²SCAN, as a closed shell. That state's bonds, charges and core levels are used to choose at most three atoms, within 5.5 Å of the defect. On that structure, r²SCAN, the screened hybrid HSE06 and the GGA PBEsol give each one's binding energy as the difference of two total energies (ΔSCF), without and with a whole core hole. Its electron leaves the cell, the valence electrons relax, and the atoms and the other core electrons are held. The hole has no spin, and there is no spin–orbit coupling. Such an energy holds a constant of the PAW file, so only its shift is given, from a reference in the same supercell. Our own code aligns each cell with the perfect one by its far atoms' core levels, and takes out the potential of a charged defect's images, as Kumagai and Oba's point charges (Phys. Rev. B 89, 195205) in the crystal's calculated static permittivity. Bader charges are from critic2, with the smooth valence density summed in the whole density's basins, so they can differ from all-electron ones. The warm-ups start from neutral atoms' density, which in a charged cell draws a harmless warning from VASP's mixer (BRMIX).", "definitions": "A positive shift is to a higher binding energy. It's that between two peaks of one sample, with one Fermi level, in the limit of few defects. A defect that moves the Fermi level also moves all the peaks together, which isn't counted. A charged defect's own potential is counted, with no screening by free carriers or by a nearby defect of the other sign. The initial-state part is from the Kohn–Sham core level in the ground state, and the screening part is the rest, which is negative where the electrons screen the hole better than at the reference. The final state is the one that an SCF with a closed shell reached, and there are no satellites, widths or intensities. Few atoms lie beside a dilute defect, so a shift doesn't show that its peak could be seen. A small v is a vacancy.", "lab_check": "This method missed its lab check, whose mark was a mean miss of 25%. On 36 shifts of a host's atom with one or two known bonds changed, r²SCAN's mean miss was 0.63 eV, or 56% of the measured shifts' mean size (59% in HSE06 and 52% in PBEsol). Of the 34 that were measured at 0.3 eV or more, it gave 33 the right sign and 1 almost no shift, but it gave the smaller shift of Si–H in silicon the wrong sign. All are lines of O, C, Si, Ge or As, so no metal's line was checked, and none was measured at a lone defect in a bulk crystal. They are of the same bond at a surface, at an interface or in a film, where its strain, screening and charge differ. Our shift was too large in 13 of the 14 where our defect was charged (mostly O–H), and too small in 15 of the 22 where it was neutral. On 6 shifts between two forms of a guest, mostly in heavily doped or implanted samples, r²SCAN's mean miss was 2.55 eV (89%), with every sign right. Most of that miss is from two shifts in SiO₂ between forms of opposite charge, which it made about 2.5 times too large.", "known_error": "In our tests in r²SCAN, a cell about twice as large moved 35 shifts at 16 charged defects by a mean 0.02 eV (1.5% of their mean size) and at most 0.08, and 12 shifts at 6 neutral ones by a mean 0.04 eV (6%) and at most 0.15, at a deep defect in silicon. A cutoff of 600 eV with harder PAW files for the light elements moved 20 shifts by a mean 0.01 eV (0.7%). Like atoms' core levels in the perfect cells differ by up to 0.04 eV, and mostly by under 0.01, so a shift of under 0.1 eV means little. Searching 61 defects again, with three times the random moves, found a lower state at 7 of their 183 stable charges (4%).", "notes": ["In r²SCAN the core levels of the atoms far from C_N–Sc_Al(+3) scatter by 0.20 eV, so its alignment is less sure, and any error in that moves all its shifts alike.", "In our tests on a few gas molecules, the frozen core of this PAW file for Al put two Al 2p shifts a mean 0.15 eV (12%) off all-electron ΔSCF's in PySCF."], "lines": [{"line": "C 1s", "atom": "C1", "which": "the defect's own C", "neighbours_in_r²SCAN": "1 N at 1.39 Å, 2 Al at 1.99 to 2.00 Å and 1 Sc at 2.38 Å", "Bader_charge_in_r²SCAN_e": -0.65, "against": "the line of C_N(-1) in the same crystal", "no_value": {"r²SCAN": "With the core hole, the far atoms feel about half of the usual charge or less, by a rough test of ours. So unless a filled defect level is only polarised, the valence band may have given the defect much of an electron, leaving a hole spread over the cell, whose energy this cell can't give."}}, {"line": "Sc 2p", "atom": "Sc2", "which": "the defect's own Sc", "neighbours_in_r²SCAN": "3 N at 2.03 to 2.09 Å and 1 C at 2.38 Å", "Bader_charge_in_r²SCAN_e": 1.84, "against": "the line of Sc_Al(0) in the same crystal", "shift_eV": {"r²SCAN": 1.85, "HSE06": 1.93, "PBEsol": 1.73}, "agreement_between_methods": "The three methods agree on the sign. They span 0.20 eV, or 11% of their mean size.", "parts_in_r²SCAN_eV": {"initial_state": 2.16, "screening": -0.31}, "alignment_and_images_included_in_r²SCAN_eV": 1.11, "reference_sites_in_r²SCAN": [{"neighbours": "4 N at 2.04 to 2.08 Å", "Bader_charge_e": 1.85}]}, {"line": "Al 2p", "atom": "Al5", "which": "the Al whose bonds the defect changes most, or one of several such, which is on or near a site of its own, 2.0 Å from the nearest part of the defect", "neighbours_in_r²SCAN": "4 N at 1.81 to 2.34 Å and 1 C at 2.00 Å", "Bader_charge_in_r²SCAN_e": 2.38, "against": "the line of Al in the perfect crystal", "shift_eV": {"r²SCAN": 1.59, "HSE06": 1.67, "PBEsol": 1.51}, "agreement_between_methods": "The three methods agree on the sign. They span 0.16 eV, or 10% of their mean size.", "parts_in_r²SCAN_eV": {"initial_state": 1.72, "screening": -0.13}, "alignment_and_images_included_in_r²SCAN_eV": 1.1, "reference_sites_in_r²SCAN": [{"neighbours": "4 N at 1.89 to 1.90 Å", "Bader_charge_e": 2.4}]}], "structure_in_r²SCAN": {"shape": "One C lies between the sites, with 1 N at 1.39 Å, 2 Al at 1.99 to 2.00 Å and 1 Sc at 2.38 Å. One Sc lies on a 4-fold site of Al, with 3 N at 2.03 to 2.09 Å and 1 C at 2.38 Å. A 4-fold site of N is empty, 1.06 Å from the C and 1.66 Å from the Sc. Those two atoms are 2.38 Å apart. Of the host's other atoms, these have drawn together: Al–N from 3.08 to 2.24 Å. Of the host's other atoms, these have drawn apart: Al–N from 1.90 to 3.15 Å.", "largest_force_eV_per_Å": 0.02, "triplet_above_the_closed_shell_at_this_structure_and_k_point_eV": 0.29, "nearest_and_most_shifted_atoms": {"columns": "atom, x, y and z (Å from the defect's middle), Bader charge (e), and initial-state shift (eV; Al 2p, C 1s, N 1s and Sc 2p) from its own site in the perfect crystal, or for one of the defect's own atoms from its reference", "rows": ["C1 -0.454 -0.764 -0.645 -0.65 +6.88", "Sc2 0.920 0.789 0.528 +1.84 +2.16", "N3 -0.489 -1.563 -1.777 -1.85 +3.73", "Al4 -0.471 -2.132 0.799 +2.37 +1.14", "Al5 -0.463 0.187 -2.408 +2.38 +1.72", "N6 2.681 -0.093 0.054 -2.20 +1.14", "N7 1.075 2.759 0.050 -2.22 +1.01", "N8 1.049 0.850 2.617 -2.25 +1.03", "Al9 -2.325 1.030 0.785 +2.33 +2.02", "N10 1.150 -2.822 0.180 -2.37 +1.12", "N11 -2.085 -2.821 0.184 -2.37 +1.09", "Al12 1.172 -2.775 -1.683 +2.40 +1.74", "Al13 -2.105 -2.776 -1.680 +2.40 +1.62", "N14 1.178 0.966 -2.449 -2.39 +1.38", "N15 -2.099 0.959 -2.478 -2.39 +1.17", "N16 -2.005 0.861 2.574 -2.38 +1.66", "N17 -0.459 0.030 -4.746 -2.43 +2.04", "Al18 -0.465 -1.821 -4.918 +2.38 +1.75"]}, "references": {"C_N(-1)": "One C lies on a 4-fold site of N, with 4 Al at 1.89 to 1.91 Å.", "Sc_Al(0)": "One Sc lies on a 4-fold site of Al, with 4 N at 2.04 to 2.08 Å."}, "primitive_cell_Å": ["3.1071 0.0000 0.0000", "-1.5536 2.6908 0.0000", "0.0000 0.0000 4.9789"], "supercell_matrix": [[-4, 0, 0], [1, -2, 2], [2, 5, 0]], "nearest_image_Å": 12.4}, "run_times": ["r²SCAN relaxation in VASP, with core levels and a triplet's single point, 3 runs (160 atoms): 406 to 454 s each on 16 vCPUs (AMD EPYC, Intel Xeon).", "r²SCAN relaxation of the perfect cell in VASP, with core levels (160 atoms): 205 s on 16 vCPUs (AMD EPYC).", "r²SCAN single point in VASP, and its Bader charges in critic2, 4 runs (160 atoms): 155 to 312 s each on 16 vCPUs (AMD EPYC, Intel Xeon).", "r²SCAN single points without a core hole and with each, in VASP, from a semilocal warm-up, 5 runs (160 atoms): 252 to 920 s each on 16 vCPUs (AMD EPYC).", "HSE06 single point without a core hole, in VASP, from a semilocal warm-up, 3 runs (160 atoms): 570 to 629 s each on 16 vCPUs (AMD EPYC, Intel Xeon).", "HSE06 single point with a core hole, in VASP, from a semilocal warm-up, 5 runs (160 atoms): 383 to 920 s each on 16 vCPUs (AMD EPYC).", "PBEsol single points without a core hole and with each, in VASP, from a semilocal warm-up, 4 runs (160 atoms): 89 to 1,112 s each on 16 vCPUs (AMD EPYC, Intel Xeon).", "PBEsol single point without a core hole, in VASP, from a semilocal warm-up (160 atoms): 59 s on 16 vCPUs (Intel Xeon)."]}